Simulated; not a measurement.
{"material": "amorphous SiO₂/largely crystalline HfO₂ with an oxide layer of 75% Sn and 25% Na", "family": "dipole layers between amorphous silica and largely crystalline hafnia", "design": {"dopant": "Na", "codopant": "Sn", "share": 75}, "added_cations_1e14_per_cm2": {"Na": 1.81, "Sn": 5.44}, "method": "Learned potentials made this structure. NEP89 quenched the two films, and PET-MAD relaxed them, and then, with every mass set to 25 u, melted the middle of the stack at 5000 K, held it at 3200 K for 4.5 ps, cooled it to 1400 K in 9 ps and then to 100 K, and relaxed it. r²SCAN at 500 eV (PAW, Γ point, dipole correction) then relaxed it for up to 12 steps, towards 0.12 eV/Å. Atoms tagged 0 stayed where the potentials put them, and those tagged 2 moved as one body. The undoped stacks' and crystalline oxides' values were calculated beforehand in the DFT code, with the same PAW files. A threshold shift is the vacuum step of a blank, which is the same stack with a layer of HfO₂, less this stack's.", "check_against_measurements": "This method missed its check: for six elements, differences between mean shifts were 0.32 V off, where 0.25 was allowed and predicting no change gives 0.44. That supports a large change's direction, and not its size. The other quantities are unchecked. No measured shift was compared for Na. No measured shift was compared for Sn.", "limits": "There is no silicon channel, gate metal or fixed charge, and the layer was put at the interface by hand. The potentials have no explicit long-range electrostatics. PET-MAD's energies favour large dipoles more than r²SCAN's do, so it probably exaggerates differences between layers. The slab's free faces can set its gap. The melt's height is fixed by an assumed volume for each oxide, which the added thickness mostly repeats.", "note": "This is one small glass. Its step scatters from glass to glass by 0.6 to 1.2 V, depending on the layer, so only the mean of many is a prediction. A state's shares are as the DFT code divides it among the atoms, and another division would give other shares.", "zero_of_the_shifts": "The blank only adds HfO₂ to HfO₂, which should shift nothing, yet its vacuum step lies 0.26 ± 0.05 V from that of the stack with no layer, for an unknown cause. So the zero of these shifts is unsure by about that much, and those from the blank were mostly more negative than the measured ones.", "threshold_shift_of_all_cells_V": {"mean": -0.454, "standard_error": 0.077, "cells": 123, "mean_from_the_stack_with_no_layer": -0.196}, "r2SCAN": {"vacuum_step_hafnia_less_silica_eV": -0.813, "slab_gap_eV": 2.546, "highest_filled_state_shares": {"O": 0.94, "Si": 0.0, "Hf": 0.06, "Na": 0.0, "Sn": 0.0}, "lowest_empty_state_shares": {"O": 0.55, "Si": 0.03, "Hf": 0.07, "Na": 0.01, "Sn": 0.34}, "threshold_shift_V": -0.737, "largest_force_left_eV_per_angstrom": 0.106, "dopants": {"Na": {"effective_coordination_number": 4.35, "oxygen_bond_angstrom": 2.414, "share_of_its_oxygens_on_Si": 0.56, "share_of_its_oxygens_on_Hf": 0.56}, "Sn": {"effective_coordination_number": 4.75, "oxygen_bond_angstrom": 2.011, "share_of_its_oxygens_on_Si": 0.54, "share_of_its_oxygens_on_Hf": 0.5}}, "Si_O_Si_bridges": 40, "oxygens_on_one_Si": 16, "O_O_bonds": 0}, "structure_from_the_learned_potentials": {"cell_angstrom": [10.5, 10.5, 29.0], "elements": "O O Si O O O O O O O Si O O O Si Si O O Si Si O O Si Si O O Si O Si Si O Si Si Si Si Si O Si Si O Si O Si O O O O O Si O O O O O O Si O O O O O O O Si O O Si O O O O O Hf O O Hf O O O O O Hf Hf Hf O Hf O O O O Hf O O O Hf O O Hf Hf O O O O O O O Hf O O O Hf Hf Hf O O O O O O O O Hf O O O Hf Hf Hf O Hf O Hf O O Hf O O O O Hf Hf Hf O O O Na O O Na Sn O Sn O O O O O Sn O Sn O Sn O Sn O", "tags": "010111010010110100001001011111000111000000000101000011110111110111111000211212212211112222212211112211211212211121122121221121121222211211221221111111111111111111111", "positions_angstrom": [[8.918, 8.432, 8.323], [3.434, 9.059, 12.422], [9.775, 1.052, 7.089], [7.98, 10.222, 10.108], [9.886, 8.26, 10.706], [6.557, 1.831, 11.293], [4.837, 8.443, 7.921], [9.704, 7.035, 12.934], [6.283, 1.078, 8.536], [0.777, 1.049, 6.502], [10.041, 7.9, 14.268], [5.702, 6.305, 5.492], [0.559, 0.513, 11.001], [4.912, 6.818, 9.947], [7.134, 6.383, 6.364], [3.87, 9.998, 11.201], [3.78, 4.45, 5.237], [2.109, 9.531, 5.377], [1.842, 8.138, 6.218], [5.511, 2.351, 7.891], [5.322, 10.092, 15.806], [2.535, 3.349, 7.191], [4.111, 5.93, 5.888], [8.183, 4.573, 10.346], [6.579, 3.515, 7.668], [0.941, 7.271, 14.804], [0.48, 1.614, 9.816], [3.39, 2.205, 14.212], [10.079, 6.774, 11.396], [8.524, 8.678, 9.864], [4.159, 5.885, 7.512], [8.142, 3.76, 7.39], [2.794, 3.078, 8.76], [7.736, 2.442, 12.461], [1.351, 4.257, 11.012], [1.928, 3.007, 13.911], [8.94, 2.442, 6.79], [2.239, 0.499, 6.075], [9.228, 8.556, 6.732], [8.087, 7.658, 5.963], [5.133, 6.892, 8.355], [8.111, 5.044, 6.365], [3.501, 2.99, 5.926], [4.367, 2.756, 8.96], [4.866, 2.257, 6.417], [0.265, 3.117, 10.487], [2.849, 6.98, 5.569], [6.666, 5.097, 10.431], [3.508, 9.333, 8.25], [3.264, 0.193, 7.356], [6.653, 6.576, 7.907], [2.259, 8.384, 7.787], [7.285, 7.786, 10.385], [0.892, 5.808, 11.235], [1.903, 3.665, 12.432], [6.336, 0.667, 15.235], [0.204, 7.961, 6.275], [2.446, 4.267, 9.811], [4.85, 3.974, 12.553], [5.999, 6.716, 12.431], [5.989, 1.006, 13.7], [8.604, 1.146, 12.772], [8.663, 4.085, 8.901], [6.578, 0.549, 10.126], [3.195, 9.602, 9.796], [9.013, 5.882, 10.649], [6.259, 6.626, 10.851], [1.919, 1.77, 9.122], [0.743, 1.888, 14.007], [9.102, 10.183, 6.48], [2.8, 1.732, 5.144], [9.939, 0.973, 8.709], [10.336, 8.029, 23.429], [5.422, 0.183, 20.19], [8.485, 10.402, 20.26], [6.836, 2.781, 23.432], [3.708, 4.431, 17.582], [1.589, 4.074, 23.803], [3.336, 1.306, 22.042], [8.524, 5.239, 20.214], [10.334, 9.281, 21.846], [3.336, 2.78, 23.43], [5.899, 1.36, 18.734], [9.553, 2.984, 18.289], [10.357, 4.839, 18.263], [4.803, 5.646, 13.544], [8.586, 1.636, 23.856], [3.336, 6.557, 22.044], [6.837, 6.556, 22.043], [8.584, 9.324, 23.804], [8.586, 5.444, 22.331], [3.195, 9.705, 18.209], [10.337, 6.558, 22.04], [1.585, 1.634, 23.854], [4.116, 8.795, 16.609], [2.078, 4.016, 15.157], [5.194, 2.987, 19.705], [2.168, 1.065, 18.593], [3.336, 8.03, 23.431], [5.086, 1.634, 23.855], [7.834, 0.098, 15.459], [1.876, 1.857, 16.74], [10.335, 1.307, 22.043], [0.04, 1.274, 18.525], [2.277, 2.661, 19.644], [5.086, 6.884, 23.856], [10.111, 9.547, 19.459], [6.835, 9.28, 21.847], [10.335, 4.031, 21.849], [6.876, 10.067, 18.12], [6.864, 8.943, 19.831], [10.302, 6.23, 19.686], [6.837, 8.029, 23.431], [1.716, 5.441, 20.213], [9.637, 9.402, 17.513], [5.082, 4.075, 23.804], [8.582, 4.076, 23.806], [4.123, 1.571, 17.807], [6.836, 1.307, 22.044], [6.047, 2.041, 16.188], [8.588, 6.884, 23.856], [5.086, 0.194, 22.331], [8.776, 7.859, 19.595], [1.592, 10.26, 20.124], [3.336, 4.03, 21.846], [3.363, 4.252, 19.715], [6.73, 4.344, 19.719], [1.585, 0.194, 22.328], [7.696, 2.62, 18.973], [5.086, 5.444, 22.331], [5.085, 9.324, 23.804], [8.584, 0.195, 22.331], [6.836, 4.029, 21.848], [3.074, 6.293, 12.992], [3.109, 8.428, 19.719], [1.584, 9.325, 23.802], [5.482, 4.732, 15.356], [10.442, 9.467, 13.883], [3.336, 9.279, 21.846], [10.336, 2.78, 23.432], [3.49, 2.811, 16.296], [1.585, 5.444, 22.331], [1.585, 6.884, 23.856], [5.067, 8.131, 19.945], [6.674, 4.81, 17.639], [0.011, 0.556, 16.028], [1.003, 7.852, 19.397], [3.492, 1.049, 11.565], [1.14, 5.633, 16.393], [2.68, 7.945, 13.945], [3.637, 7.179, 17.943], [4.718, 2.068, 12.647], [8.461, 3.49, 11.493], [4.239, 7.028, 15.296], [5.072, 5.422, 20.175], [8.797, 7.771, 15.28], [2.712, 9.295, 15.354], [10.426, 0.573, 12.804], [8.93, 3.105, 16.43], [7.894, 8.95, 16.647], [6.226, 7.751, 17.041], [7.16, 3.676, 15.796], [7.367, 3.295, 13.8], [5.064, 5.988, 17.037], [5.465, 10.066, 10.771]]}, "structure_after_r2SCAN": {"cell_angstrom": [10.5, 10.5, 29.0], "elements": "O O Si O O O O O O O Si O O O Si Si O O Si Si O O Si Si O O Si O Si Si O Si Si Si Si Si O Si Si O Si O Si O O O O O Si O O O O O O Si O O O O O O O Si O O Si O O O O O Hf O O Hf O O O O O Hf Hf Hf O Hf O O O O Hf O O O Hf O O Hf Hf O O O O O O O Hf O O O Hf Hf Hf O O O O O O O O Hf O O O Hf Hf Hf O Hf O Hf O O Hf O O O O Hf Hf Hf O O O Na O O Na Sn O Sn O O O O O Sn O Sn O Sn O Sn O", "tags": "010111010010110100001001011111000111000000000101000011110111110111111000211212212211112222212211112211211212211121122121221121121222211211221221111111111111111111111", "positions_angstrom": [[8.918, 8.432, 8.323], [3.372, 9.173, 12.418], [9.775, 1.052, 7.089], [7.988, 10.216, 10.084], [9.898, 8.276, 10.7], [6.617, 1.841, 11.213], [4.837, 8.443, 7.921], [9.765, 6.961, 12.886], [6.283, 1.078, 8.536], [0.777, 1.049, 6.502], [10.109, 7.823, 14.211], [5.702, 6.305, 5.492], [0.629, 0.467, 10.958], [4.917, 6.817, 9.946], [7.134, 6.383, 6.364], [3.866, 10.045, 11.17], [3.78, 4.45, 5.237], [2.109, 9.531, 5.377], [1.842, 8.138, 6.218], [5.511, 2.351, 7.891], [5.42, 9.977, 15.669], [2.535, 3.349, 7.191], [4.111, 5.93, 5.888], [8.192, 4.596, 10.333], [6.579, 3.515, 7.668], [1.007, 7.22, 14.763], [0.506, 1.592, 9.799], [3.434, 2.124, 14.108], [10.109, 6.768, 11.337], [8.529, 8.676, 9.862], [4.159, 5.885, 7.512], [8.142, 3.76, 7.39], [2.794, 3.078, 8.76], [7.802, 2.404, 12.362], [1.355, 4.24, 10.979], [1.983, 2.958, 13.842], [8.94, 2.442, 6.79], [2.239, 0.499, 6.075], [9.228, 8.556, 6.732], [8.087, 7.658, 5.963], [5.133, 6.892, 8.355], [8.111, 5.044, 6.365], [3.501, 2.99, 5.926], [4.367, 2.756, 8.96], [4.866, 2.257, 6.417], [0.278, 3.085, 10.469], [2.849, 6.98, 5.569], [6.676, 5.104, 10.427], [3.508, 9.333, 8.25], [3.264, 0.193, 7.356], [6.653, 6.576, 7.907], [2.259, 8.384, 7.787], [7.285, 7.797, 10.388], [0.9, 5.791, 11.162], [1.919, 3.658, 12.388], [6.411, 0.562, 15.074], [0.204, 7.961, 6.275], [2.446, 4.274, 9.782], [4.839, 3.972, 12.464], [6.012, 6.706, 12.428], [6.001, 0.877, 13.552], [8.676, 1.101, 12.621], [8.663, 4.085, 8.901], [6.589, 0.533, 10.101], [3.191, 9.592, 9.788], [9.023, 5.917, 10.575], [6.264, 6.63, 10.846], [1.933, 1.759, 9.094], [0.795, 1.836, 13.941], [9.102, 10.183, 6.48], [2.8, 1.732, 5.144], [9.939, 0.973, 8.709], [10.473, 7.912, 23.258], [5.56, 0.072, 20.027], [8.606, 10.296, 20.08], [6.973, 2.664, 23.26], [3.806, 4.336, 17.445], [1.726, 3.957, 23.632], [3.473, 1.188, 21.87], [8.662, 5.107, 20.032], [10.471, 9.163, 21.674], [3.473, 2.662, 23.258], [6.015, 1.247, 18.576], [9.676, 2.873, 18.1], [10.512, 4.715, 18.09], [4.77, 5.628, 13.477], [8.723, 1.518, 23.684], [3.473, 6.439, 21.872], [6.974, 6.438, 21.872], [8.721, 9.207, 23.632], [8.723, 5.326, 22.159], [3.356, 9.605, 18.122], [10.474, 6.441, 21.868], [1.722, 1.516, 23.682], [4.228, 8.704, 16.526], [2.191, 3.976, 15.068], [5.317, 2.869, 19.543], [2.282, 0.957, 18.449], [3.473, 7.913, 23.259], [5.223, 1.516, 23.684], [7.913, -0.001, 15.28], [1.97, 1.778, 16.606], [10.472, 1.19, 21.872], [0.144, 1.152, 18.348], [2.395, 2.544, 19.497], [5.224, 6.766, 23.684], [10.222, 9.44, 19.286], [6.972, 9.162, 21.676], [10.472, 3.914, 21.678], [6.967, 9.948, 17.954], [6.988, 8.814, 19.677], [10.437, 6.105, 19.517], [6.974, 7.911, 23.259], [1.859, 5.343, 20.04], [9.722, 9.296, 17.347], [5.219, 3.957, 23.633], [8.72, 3.958, 23.634], [4.229, 1.463, 17.664], [6.973, 1.189, 21.872], [6.137, 1.933, 16.035], [8.725, 6.766, 23.684], [5.223, 0.076, 22.159], [8.88, 7.746, 19.43], [1.697, 10.15, 19.966], [3.473, 3.913, 21.674], [3.494, 4.13, 19.569], [6.87, 4.209, 19.572], [1.722, 0.077, 22.157], [7.817, 2.508, 18.787], [5.223, 5.327, 22.16], [5.222, 9.207, 23.632], [8.722, 0.078, 22.159], [6.973, 3.912, 21.676], [3.09, 6.36, 12.87], [3.218, 8.293, 19.595], [1.721, 9.207, 23.63], [5.538, 4.662, 15.235], [10.534, 9.387, 13.807], [3.473, 9.161, 21.675], [10.473, 2.662, 23.26], [3.592, 2.711, 16.175], [1.722, 5.327, 22.16], [1.722, 6.766, 23.684], [5.192, 8.009, 19.772], [6.765, 4.712, 17.489], [0.161, 0.416, 15.932], [1.11, 7.739, 19.202], [3.538, 1.119, 11.452], [1.486, 5.645, 16.402], [2.699, 7.962, 13.892], [3.709, 7.056, 17.827], [4.783, 2.068, 12.579], [8.513, 3.531, 11.482], [4.261, 6.944, 15.204], [5.214, 5.299, 20.003], [8.836, 7.678, 15.174], [2.771, 9.252, 15.345], [10.485, 0.51, 12.753], [8.998, 3.023, 16.266], [7.964, 8.877, 16.505], [6.307, 7.627, 16.892], [7.217, 3.602, 15.685], [7.35, 3.175, 13.711], [5.151, 5.894, 16.926], [5.471, 10.067, 10.756]]}, "run_times": ["melt and quench of 2 cells with the learned potential PET-MAD, 64 runs (165 atoms): 2,116 to 9,102 s each on 4 vCPUs (AMD EPYC, Intel Xeon).", "r²SCAN relaxation, 128 runs (165 atoms): 138 to 1,027 s each on 16 vCPUs (AMD EPYC, Intel Xeon).", "HSE06 single point, 4 runs (165 atoms): 750 to 912 s each on 16 vCPUs (Intel Xeon)."]}